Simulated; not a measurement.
{"formula": "RhAg3Zn4", "space_group": "P4/mmm", "property": "electric field gradients and quadrupole couplings", "method": {"name": "r²SCAN", "program": "dft", "known_error": "In our tests on 74 crystals, 83 quadrupole couplings of various elements lay typically 10% from the measured ones, and within 25% four times in five, though small ones can be far off."}, "notes": ["The gradients are for atoms at rest. Vzz is the tensor's principal value of largest size. A coupling is the size of eQVzz/h, for the isotope's tabulated quadrupole moment Q (Stone, IAEA, INDC(NDS)-0833, 2021). A site's number counts its element's sites in the structure's order."], "caution": "Some of these results are doubtful; see the notes after them.", "structure": {"cell": {"a": 3.049, "c": 12.849}, "sites": [["Rh", "1a", 0, 0, 0], ["Ag", "1b", 0, 0, 0.5], ["Ag", "2g", 0, 0, 0.2406], ["Zn", "2h", 0.5, 0.5, 0.1094], ["Zn", "2h", 0.5, 0.5, 0.3706]], "relaxed_in": "r²SCAN", "starting_structure": "a calculated one from the Alexandria database"}, "values": {"sites": {"Rh": {"Vzz_1e21_V_per_m2": 2.57, "asymmetry": 0.0}, "Ag1": {"Vzz_1e21_V_per_m2": 3.15, "asymmetry": 0.0}, "Ag2": {"Vzz_1e21_V_per_m2": -1.59, "asymmetry": 0.0}, "Zn1": {"Vzz_1e21_V_per_m2": 1.59, "asymmetry": 0.0, "Vzz_axis": "along c (towards a neighbouring Zn)", "isotope": "67Zn", "quadrupole_coupling_size_MHz": 4.68, "highest_NQR_line_MHz": 1.4}, "Zn2": {"Vzz_1e21_V_per_m2": -0.23, "asymmetry": 0.0, "Vzz_axis": "along c", "isotope": "67Zn", "quadrupole_coupling_size_MHz": 0.68, "highest_NQR_line_MHz": 0.204}}}, "ground_state": {"method": "r²SCAN", "program": "dft", "energy_above_hull_meV_per_atom": 48, "magnetic_order": "none"}, "notes_on_the_results": {"notes": ["At Zn2, a coarser mesh of k-points changes the gradient by 11%.", "At Rh, Ag1 and Ag2, a coarser mesh of k-points may change the gradient by up to a quarter, or by 0.04 × 10²¹ V/m² where it is small."]}, "run_times": {"this_property": ["r²SCAN single point with electric field gradients (8 atoms, 3,528 k-points): 17 s on 16 vCPUs (AMD EPYC).", "r²SCAN single point with electric field gradients (8 atoms, 1,536 k-points): 25 s on 4 vCPUs (AMD EPYC).", "Together these used 6.2 vCPU-minutes."]}}